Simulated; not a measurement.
{"formula": "NiIrZnGa", "space_group": "F-43m", "property": "a calculation that gave no result", "of": {"calculation": "the spins' linear response", "settings": {"transition": "Curie", "functional": "r2SCAN"}}, "method": {"name": "the spins' linear response, for the crystal as relaxed in r²SCAN", "program": "dft"}, "caution": "The crystal's structure or ground state is in some doubt; see the notes after the results.", "structure": {"cell": {"a": 5.903}, "sites": [["Ni", "4a", 0, 0, 0], ["Ir", "4b", 0.5, 0.5, 0.5], ["Zn", "4c", 0.25, 0.25, 0.25], ["Ga", "4d", 0.75, 0.75, 0.75]], "relaxed_in": "r²SCAN", "starting_structure": "a calculated one from the Alexandria database"}, "ground_state": {"method": "r²SCAN", "program": "dft", "energy_above_hull_meV_per_atom": 10, "magnetic_order": "ferromagnetic", "kind_of_order_is_decided_in_this_method": false}, "notes_on_the_results": {"notes": ["The calculation in r²SCAN gave no ordering temperature. In this calculation the moments die, so there is nothing to couple.", "The remaining notes are on the crystal's structure and ground state.", "The magnetic order is undecided, since the lowest states are too close to rank with confidence. DFT often gives a metal weak moments that the real one lacks, so this one's may not be real."]}, "run_times": {"this_calculation": ["r²SCAN single point (4 atoms, 7×7×7 k-mesh, spin-polarised, light settings): 7 s on 4 vCPUs (AMD EPYC)."]}}